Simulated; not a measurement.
{"formula": "SrCr(PO4)2", "space_group": "P-1", "property": "magnetic ordering temperature, exchange couplings and magnons", "method": {"name": "r²SCAN+U (U = 1 eV on Cr) fit to collinear orders' energies, with a classical Monte Carlo", "program": "The DFT code and UppASD 6.0.2", "known_error": "On oxides and fluorides with a U it was mostly too low, and came within a quarter of the measured ordering temperature for 7 of 9 in our first test but only 1 of 11 in a second, where it gave 0.1 to 2 times the measured one, and it was far too high for a ferromagnetic iodide."}, "notes": ["These values belong to the calculated collinear order, which may well not be the real one, and another order would have others.", "The couplings are from the energies of collinear orders, with the relaxed crystal held. 18 runs were made, in cells of up to 48 atoms. The k-meshes have 36 to 72 points.", "The Curie–Weiss temperature is much rougher than an ordering temperature, and can have the wrong sign where couplings compete.", "A coupling's neighbours are the number of such pairs that an atom of its first site has, on average.", "With the same couplings, quantum spins S would have mean-field and Curie–Weiss temperatures (S + 1)/S times as large as these classical ones.", "With a U the couplings and magnons may still be too strong. Classical spins order too low, which can hide that in the temperature.", "The remaining notes are on the crystal's structure and ground state.", "r²SCAN+U can choose the wrong magnetic order, or give one to a crystal that really has none."], "caution": "The crystal's structure or ground state is in some doubt; see the notes after the results.", "structure": {"cell": {"a": 5.379, "b": 6.861, "c": 9.007, "alpha": 107.97, "beta": 99.97, "gamma": 99.24}, "sites": [["Sr", "2i", 0.2836, 0.2519, 0.0391], ["Cr", "2i", 0.3554, 0.6526, 0.4291], ["P", "2i", 0.1337, 0.4576, 0.6927], ["P", "2i", 0.3885, 0.9603, 0.2425], ["O", "2i", 0.0424, 0.7559, 0.4233], ["O", "2i", 0.084, 0.4115, 0.3085], ["O", "2i", 0.127, 0.9376, 0.1392], ["O", "2i", 0.2518, 0.4845, 0.8638], ["O", "2i", 0.4141, 0.7441, 0.2668], ["O", "2i", 0.358, 0.5235, 0.6138], ["O", "2i", 0.398, -0.0274, 0.8316], ["O", "2i", 0.4215, 0.1249, 0.4124]], "relaxed_in": "r²SCAN+U (U = 1 eV on Cr)", "starting_structure": "a calculated one from the Materials Project"}, "values": {"curie_temperature_K": 4.7, "mean_field_temperature_K": 25, "curie_weiss_temperature_K": 25, "model_keeps_the_order": true, "magnon_bandwidth_meV": 13, "spin_wave_stiffness_meV_Å2": 5.2, "exchange_stiffness_pJ_per_m": 0.03, "mean_spins_with_what_they_induce_μB": {"Cr": 2.0}, "chief_couplings": [{"pair": "Cr–Cr", "distance_Å": 3.23, "neighbours": 1, "J_meV": 0.1}, {"pair": "Cr–Cr", "distance_Å": 4.47, "neighbours": 1, "J_meV": 5.46}, {"pair": "Cr–Cr", "distance_Å": 4.63, "neighbours": 1, "J_meV": 0.32}, {"pair": "Cr–Cr", "distance_Å": 5.38, "neighbours": 2, "J_meV": 0.22}, {"pair": "Cr–Cr", "distance_Å": 6.54, "neighbours": 1, "J_meV": 0.12}, {"pair": "Cr–Cr", "distance_Å": 7.48, "neighbours": 1, "J_meV": 0.05}]}, "ground_state": {"method": "r²SCAN+U", "program": "dft", "energy_above_hull_meV_per_atom": 113, "magnetic_order": "ferromagnetic", "kind_of_order_is_decided_in_this_method": false}, "notes_on_the_results": {"notes": ["They are fitted to E = −Σ J e·e over pairs of unit vectors, so a positive J favours parallel spins. There are 7 couplings, out to 7.5 Å, which take in those of longer bonds. Of the couplings, 1 is too small to tell from none, and taken as none. The fit has no separate term for one bond within that reach, at 7.42 Å, so its coupling is either missing or taken in by others. The fit misses the energies by 0.03 meV per spin, where those energies span 6.3 meV per spin.", "All of one atom's couplings add up to: Cr +6.48 meV.", "In the model this order is stable against every small turn, so no spiral, canting or other order lies lower.", "The magnons are from linear spin-wave theory without anisotropy. Their stiffness is the geometric mean of three principal values that run from 1.7 to 14 meV Å².", "The remaining notes are on the crystal's structure and ground state.", "The crystal's relaxation moved far from the starting structure.", "Another structure of this formula, one from OQMD in space group C2/m, lies 103 meV per atom below the crystal.", "The magnetic order is undecided, since the lowest states are too close to rank with confidence.", "The gap depends on the order: in r²SCAN+U and on the same k-points, another state, with opposed spins and no net moment, has a gap that is 0.05 eV wider.", "In our tests on oxides of tetravalent or pentavalent Cr, so narrow a gap in r²SCAN with a U was typically a quarter of HSE06's. So it may be several times too narrow, though the only one that we could set against measurement was too wide."]}, "run_times": {"this_property": ["r²SCAN+U single point, 18 runs (spin-polarised): from 21 s (24 atoms, 72 k-points) to 1.9 min (48 atoms, 36 k-points) on 16 vCPUs (Intel Xeon), summing to 17 min.", "UppASD, classical Heisenberg Monte Carlo temperature scan with the model's ground state and spin waves (2 spins and 7 couplings per cell, supercells of some thousands of spins): 13 s on 16 vCPUs (Intel Xeon).", "Together these used 4.6 vCPU-hours."]}}